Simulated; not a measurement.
{"series": "Permittivity and gap: rutile TiO₂ with 2 Al for Ti and 1 O vacancy in 8 formula units, in the lowest arrangement found, as a (110) film clamped to the lattice of an electrode", "what_changes": "the electrode", "about": "These values are gathered from the members' own records, and the series may have further members that aren't given here. A pair of members is compared in the methods that have both. The methods disagree on it if two put it in opposite orders, each by more than any stated margin, and it's otherwise too close to tell if one is within that margin. Signs are counted likewise. A percentage is null where the mean size is within the margin. Agreement between methods doesn't show that they're right.", "quantities": [{"quantity": "1000 over the static permittivity normal to the film", "methods_and_checks": ["DFT in VASP at 0 K, in small ordered cells, from structures that the learned potential PET-MAD proposed. Each functional has its own relaxations. A ferroelectric cell's permittivity is that of one frozen domain. So a dopant or strain that makes it more polar can lower it here, and yet raise it at room temperature, by bringing the Curie point nearer. No such permittivity has a check against measurements. Of the checks against measurements that bear on such cells, r²SCAN+rVV10 passed 1 and missed 4, as the members' records say. It missed the check of changes with doping and alloying. A doped cell is one arrangement in one shape of cell, either of which can decide the sign of a change. Undoped rutile TiO₂ is much too soft here. Its permittivity in r²SCAN+rVV10 is about 270 along a and 440 along c, against a measured 90 and 167 at room temperature, and 115 and 251 at 4 K (Samara and Peercy). So it probably turns polar too readily with strain or dopants. In PBEsol even the stress-free crystal distorts, by its vibration at (½, ½, ¼), which the real one doesn't."], "members": [{"member": "IrO₂", "note": "As the cell repeats, its added Al atoms form endless sheets of sites under 4.7 Å apart. By formal charges, its ions' shifts give a polarisation in µC/cm² of 22.9 in r²SCAN+rVV10, 24 in PBEsol and 23 in the LDA. Since the film keeps the shear of its dopants' order, lengths in its plane differ by up to 1.5% in r²SCAN+rVV10 from those of an unsheared film on that electrode, whose permittivity could differ by tens of percent. Its own record lists a doubt.", "r²SCAN+rVV10": 31.8, "PBEsol": 33.5, "LDA": 30.7}, {"member": "MoO₂", "note": "As the cell repeats, its added Al atoms form endless sheets of sites under 4.7 Å apart. By formal charges, its ions' shifts give a polarisation in µC/cm² of 11.5 in r²SCAN+rVV10, 11.6 in PBEsol and 9.8 in the LDA. Since the film keeps the shear of its dopants' order, lengths in its plane differ by up to 1.5% in r²SCAN+rVV10 from those of an unsheared film on that electrode, whose permittivity could differ by tens of percent. Its own record lists a doubt.", "r²SCAN+rVV10": 16.1, "PBEsol": 15.5, "LDA": 17.1}, {"member": "RuO₂", "note": "As the cell repeats, its added Al atoms form endless sheets of sites under 4.7 Å apart. By formal charges, its ions' shifts give a polarisation in µC/cm² of 17.8 in r²SCAN+rVV10, 18.8 in PBEsol and 17 in the LDA. Since the film keeps the shear of its dopants' order, lengths in its plane differ by up to 1.5% in r²SCAN+rVV10 from those of an unsheared film on that electrode, whose permittivity could differ by tens of percent. Its own record lists a doubt.", "r²SCAN+rVV10": 31.6, "PBEsol": 33.0, "LDA": 30.3}, {"member": "SnO₂", "note": "As the cell repeats, its added Al atoms form endless sheets of sites under 4.7 Å apart. By formal charges, its ions' shifts give a polarisation in µC/cm² of 11.2 in r²SCAN+rVV10, 12 in PBEsol and 12 in the LDA. Since the film keeps the shear of its dopants' order, lengths in its plane differ by up to 1.5% in r²SCAN+rVV10 from those of an unsheared film on that electrode, whose permittivity could differ by tens of percent. Its own record lists a doubt.", "r²SCAN+rVV10": 18.1, "PBEsol": 17.4, "LDA": 22.1}], "agreement": {"margin": 0.5, "all methods": {"on_each_member's_sign": {"agree": 4, "disagree": 0}, "on_each_pair's_order": {"agree": 5, "disagree": 0, "too_close_to_tell": 1}}, "PBEsol against r²SCAN+rVV10": {"on_each_member's_sign": {"agree": 4, "disagree": 0}, "on_each_pair's_order": {"agree": 5, "disagree": 0, "too_close_to_tell": 1}, "mean_difference": 0.45, "mean_absolute_difference_as_percent_of_the_mean_size": 4.5, "mean_absolute_difference_in_changes_between_members_as_percent_of_their_mean_size": 15.2}, "LDA against r²SCAN+rVV10": {"on_each_member's_sign": {"agree": 4, "disagree": 0}, "on_each_pair's_order": {"agree": 5, "disagree": 0, "too_close_to_tell": 1}, "mean_difference": 0.65, "mean_absolute_difference_as_percent_of_the_mean_size": 7.6, "mean_absolute_difference_in_changes_between_members_as_percent_of_their_mean_size": 29.7}}}, {"quantity": "1000 over the mean static permittivity", "methods_and_checks": ["DFT in VASP at 0 K, in small ordered cells, from structures that the learned potential PET-MAD proposed. Each functional has its own relaxations. A ferroelectric cell's permittivity is that of one frozen domain. So a dopant or strain that makes it more polar can lower it here, and yet raise it at room temperature, by bringing the Curie point nearer. No such permittivity has a check against measurements. Of the checks against measurements that bear on such cells, r²SCAN+rVV10 passed 1 and missed 4, as the members' records say. It missed the check of changes with doping and alloying. A doped cell is one arrangement in one shape of cell, either of which can decide the sign of a change. Undoped rutile TiO₂ is much too soft here. Its permittivity in r²SCAN+rVV10 is about 270 along a and 440 along c, against a measured 90 and 167 at room temperature, and 115 and 251 at 4 K (Samara and Peercy). So it probably turns polar too readily with strain or dopants. In PBEsol even the stress-free crystal distorts, by its vibration at (½, ½, ¼), which the real one doesn't."], "members": [{"member": "IrO₂", "note": "As the cell repeats, its added Al atoms form endless sheets of sites under 4.7 Å apart. By formal charges, its ions' shifts give a polarisation in µC/cm² of 22.9 in r²SCAN+rVV10, 24 in PBEsol and 23 in the LDA. Since the film keeps the shear of its dopants' order, lengths in its plane differ by up to 1.5% in r²SCAN+rVV10 from those of an unsheared film on that electrode, whose permittivity could differ by tens of percent. Its own record lists a doubt.", "r²SCAN+rVV10": 28.0, "PBEsol": 27.6, "LDA": 26.2}, {"member": "MoO₂", "note": "As the cell repeats, its added Al atoms form endless sheets of sites under 4.7 Å apart. By formal charges, its ions' shifts give a polarisation in µC/cm² of 11.5 in r²SCAN+rVV10, 11.6 in PBEsol and 9.8 in the LDA. Since the film keeps the shear of its dopants' order, lengths in its plane differ by up to 1.5% in r²SCAN+rVV10 from those of an unsheared film on that electrode, whose permittivity could differ by tens of percent. Its own record lists a doubt.", "r²SCAN+rVV10": 21.5, "PBEsol": 19.5, "LDA": 20.4}, {"member": "RuO₂", "note": "As the cell repeats, its added Al atoms form endless sheets of sites under 4.7 Å apart. By formal charges, its ions' shifts give a polarisation in µC/cm² of 17.8 in r²SCAN+rVV10, 18.8 in PBEsol and 17 in the LDA. Since the film keeps the shear of its dopants' order, lengths in its plane differ by up to 1.5% in r²SCAN+rVV10 from those of an unsheared film on that electrode, whose permittivity could differ by tens of percent. Its own record lists a doubt.", "r²SCAN+rVV10": 23.7, "PBEsol": 23.3, "LDA": 21.5}, {"member": "SnO₂", "note": "As the cell repeats, its added Al atoms form endless sheets of sites under 4.7 Å apart. By formal charges, its ions' shifts give a polarisation in µC/cm² of 11.2 in r²SCAN+rVV10, 12 in PBEsol and 12 in the LDA. Since the film keeps the shear of its dopants' order, lengths in its plane differ by up to 1.5% in r²SCAN+rVV10 from those of an unsheared film on that electrode, whose permittivity could differ by tens of percent. Its own record lists a doubt.", "r²SCAN+rVV10": 21.6, "PBEsol": 22.0, "LDA": 23.7}], "agreement": {"margin": 0.4, "all methods": {"on_each_member's_sign": {"agree": 4, "disagree": 0}, "on_each_pair's_order": {"agree": 4, "disagree": 1, "too_close_to_tell": 1}}, "PBEsol against r²SCAN+rVV10": {"on_each_member's_sign": {"agree": 4, "disagree": 0}, "on_each_pair's_order": {"agree": 5, "disagree": 0, "too_close_to_tell": 1}, "mean_difference": -0.6, "mean_absolute_difference_as_percent_of_the_mean_size": 3.4, "mean_absolute_difference_in_changes_between_members_as_percent_of_their_mean_size": 33.3}, "LDA against r²SCAN+rVV10": {"on_each_member's_sign": {"agree": 4, "disagree": 0}, "on_each_pair's_order": {"agree": 4, "disagree": 1, "too_close_to_tell": 1}, "mean_difference": -0.75, "mean_absolute_difference_as_percent_of_the_mean_size": 7.6, "mean_absolute_difference_in_changes_between_members_as_percent_of_their_mean_size": 63.0}}}, {"quantity": "the permittivity between fields of ±1 MV/cm normal to the film", "methods_and_checks": ["DFT in VASP at 0 K, in small ordered cells, from structures that the learned potential PET-MAD proposed. Each functional has its own relaxations. Of the checks against measurements that bear on such cells, r²SCAN+rVV10 passed none and missed 1, as the members' records say. A doped cell is one arrangement in one shape of cell, either of which can decide the sign of a change."], "members": [{"member": "IrO₂", "note": "As the cell repeats, its added Al atoms form endless sheets of sites under 4.7 Å apart. Since the film keeps the shear of its dopants' order, lengths in its plane differ by up to 1.5% in r²SCAN+rVV10 from those of an unsheared film on that electrode, whose permittivity could differ by tens of percent. Its own record lists a doubt.", "r²SCAN+rVV10": 31.5, "PBEsol": 30.1, "LDA": 32.8}, {"member": "MoO₂", "note": "As the cell repeats, its added Al atoms form endless sheets of sites under 4.7 Å apart. Since the film keeps the shear of its dopants' order, lengths in its plane differ by up to 1.5% in r²SCAN+rVV10 from those of an unsheared film on that electrode, whose permittivity could differ by tens of percent. Its own record lists a doubt.", "r²SCAN+rVV10": 65.4, "PBEsol": 100.0, "LDA": 59.9}, {"member": "RuO₂", "note": "As the cell repeats, its added Al atoms form endless sheets of sites under 4.7 Å apart. Since the film keeps the shear of its dopants' order, lengths in its plane differ by up to 1.5% in r²SCAN+rVV10 from those of an unsheared film on that electrode, whose permittivity could differ by tens of percent. Its own record lists a doubt.", "r²SCAN+rVV10": 31.8, "PBEsol": 30.4, "LDA": 33.3}, {"member": "SnO₂", "note": "As the cell repeats, its added Al atoms form endless sheets of sites under 4.7 Å apart. Since the film keeps the shear of its dopants' order, lengths in its plane differ by up to 1.5% in r²SCAN+rVV10 from those of an unsheared film on that electrode, whose permittivity could differ by tens of percent. Its own record lists a doubt.", "r²SCAN+rVV10": 52.3, "PBEsol": 54.2, "LDA": 44.6}], "agreement": {"margin": 1.8, "all methods": {"on_each_member's_sign": {"agree": 4, "disagree": 0}, "on_each_pair's_order": {"agree": 5, "disagree": 0, "too_close_to_tell": 1}}, "PBEsol against r²SCAN+rVV10": {"on_each_member's_sign": {"agree": 4, "disagree": 0}, "on_each_pair's_order": {"agree": 5, "disagree": 0, "too_close_to_tell": 1}, "mean_difference": 8.43, "mean_absolute_difference_as_percent_of_the_mean_size": 21.7, "mean_absolute_difference_in_changes_between_members_as_percent_of_their_mean_size": 91.1}, "LDA against r²SCAN+rVV10": {"on_each_member's_sign": {"agree": 4, "disagree": 0}, "on_each_pair's_order": {"agree": 5, "disagree": 0, "too_close_to_tell": 1}, "mean_difference": -2.6, "mean_absolute_difference_as_percent_of_the_mean_size": 8.8, "mean_absolute_difference_in_changes_between_members_as_percent_of_their_mean_size": 28.2}}}, {"quantity": "the gap, in eV", "methods_and_checks": ["DFT in VASP at 0 K, in small ordered cells, from structures that the learned potential PET-MAD proposed. Each functional has its own relaxations, but for the hybrids and any G₀W₀, which are on the r²SCAN+rVV10 structures. Of the checks against measurements that bear on such cells, HSE06 passed 1 and missed none, as the members' records say. A doped cell is one arrangement in one shape of cell, either of which can decide the sign of a change."], "members": [{"member": "IrO₂", "note": "As the cell repeats, its added Al atoms form endless sheets of sites under 4.7 Å apart. Since the film keeps the shear of its dopants' order, lengths in its plane differ by up to 1.5% in r²SCAN+rVV10 from those of an unsheared film on that electrode, whose permittivity could differ by tens of percent. Its own record lists a doubt.", "r²SCAN+rVV10": 2.61, "PBEsol": 2.24, "LDA": 2.22, "HSE06": 3.86, "dielectric-dependent hybrid": 3.85}, {"member": "MoO₂", "note": "As the cell repeats, its added Al atoms form endless sheets of sites under 4.7 Å apart. Since the film keeps the shear of its dopants' order, lengths in its plane differ by up to 1.5% in r²SCAN+rVV10 from those of an unsheared film on that electrode, whose permittivity could differ by tens of percent. Its own record lists a doubt.", "r²SCAN+rVV10": 2.9, "PBEsol": 2.44, "LDA": 2.39, "HSE06": 4.11, "dielectric-dependent hybrid": 4.17}, {"member": "RuO₂", "note": "As the cell repeats, its added Al atoms form endless sheets of sites under 4.7 Å apart. Since the film keeps the shear of its dopants' order, lengths in its plane differ by up to 1.5% in r²SCAN+rVV10 from those of an unsheared film on that electrode, whose permittivity could differ by tens of percent. Its own record lists a doubt.", "r²SCAN+rVV10": 2.56, "PBEsol": 2.19, "LDA": 2.17, "HSE06": 3.81, "dielectric-dependent hybrid": 3.78}, {"member": "SnO₂", "note": "As the cell repeats, its added Al atoms form endless sheets of sites under 4.7 Å apart. Since the film keeps the shear of its dopants' order, lengths in its plane differ by up to 1.5% in r²SCAN+rVV10 from those of an unsheared film on that electrode, whose permittivity could differ by tens of percent. Its own record lists a doubt.", "r²SCAN+rVV10": 2.71, "PBEsol": 2.34, "LDA": 2.31, "HSE06": 3.94, "dielectric-dependent hybrid": 4.05}], "agreement": {"margin": 0.02, "all methods": {"on_each_member's_sign": {"agree": 4, "disagree": 0}, "on_each_pair's_order": {"agree": 6, "disagree": 0}}, "PBEsol against r²SCAN+rVV10": {"on_each_member's_sign": {"agree": 4, "disagree": 0}, "on_each_pair's_order": {"agree": 6, "disagree": 0}, "mean_difference": -0.392, "mean_absolute_difference_as_percent_of_the_mean_size": 14.6, "mean_absolute_difference_in_changes_between_members_as_percent_of_their_mean_size": 24.1}, "LDA against r²SCAN+rVV10": {"on_each_member's_sign": {"agree": 4, "disagree": 0}, "on_each_pair's_order": {"agree": 6, "disagree": 0}, "mean_difference": -0.422, "mean_absolute_difference_as_percent_of_the_mean_size": 15.7, "mean_absolute_difference_in_changes_between_members_as_percent_of_their_mean_size": 33.0}, "HSE06 against r²SCAN+rVV10": {"on_each_member's_sign": {"agree": 4, "disagree": 0}, "on_each_pair's_order": {"agree": 6, "disagree": 0}, "mean_difference": 1.24, "mean_absolute_difference_as_percent_of_the_mean_size": 45.8, "mean_absolute_difference_in_changes_between_members_as_percent_of_their_mean_size": 12.5}, "dielectric-dependent hybrid against r²SCAN+rVV10": {"on_each_member's_sign": {"agree": 4, "disagree": 0}, "on_each_pair's_order": {"agree": 6, "disagree": 0}, "mean_difference": 1.27, "mean_absolute_difference_as_percent_of_the_mean_size": 47.0, "mean_absolute_difference_in_changes_between_members_as_percent_of_their_mean_size": 34.8}}}]}